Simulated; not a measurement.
{"formula": "Sc2W3O12", "space_group": "Pbcn", "property": "point defect", "of": {"defect": "Sc vacancy"}, "method": {"name": "r²SCAN supercell at one k-point, searched from several starting structures in PBEsol, corrected for its size, and set against HSE06's band edges", "program": "VASP 6.6.1, with our DFT code for the band edges and the permittivity, and pydefect 0.10.1 for the correction", "known_error": "This sort of defect wasn't checked systematically, but donors' levels deeper than 0.1 eV were 0.4 eV from measured ones on average, and anion vacancies' 0.6 eV; formation energies were 0.5 eV off for Schottky and Frenkel pairs, nearly all in halides, and a like calculation of neutral oxygen vacancies was 0.8 eV off."}, "notes": ["Charges from +3 to −3 were calculated, in a supercell of 68 atoms whose images lie 9.6 Å apart. There, at one mean-value k-point, away from Γ, VASP relaxed 73 defect structures with PBEsol, and then, with r²SCAN, the best at each charge that the defect held. A relaxation stops, often at its first step in the second functional, once it is predicted to gain under 4 meV more in the first or 8 meV in the second, and that gain is counted. One that runs out of steps may have up to 50 meV left. The size correction (after Kumagai and Oba) uses a static permittivity of 7.2 to 7.7 by axis.", "Only the nearest neighbours are listed, so longer bonds may be left out.", "The remaining notes are on the crystal's structure and ground state.", "In a wide-gap oxide of Ti, V, Nb, Ta, Mo or W, the gap in r²SCAN is typically 0 to 15% below the measured edge of absorption, by our tests."], "caution": "Some of these results are doubtful; see the notes after them.", "values": {"stable_charges": null, "transition_levels": null, "formation_energy_with_fermi_level_at_valence_band_top_eV": null, "formation_energy_with_fermi_level_in_mid_gap_eV": null}, "structure": {"cell": {"a": 13.365, "b": 9.621, "c": 9.718}, "sites": [["Sc", "8d", 0.119, 0.2493, 0.0342], ["W", "4c", 0, 0.9755, 0.25], ["W", "8d", 0.1444, 0.3959, 0.3809], ["O", "8d", 0.0275, 0.3216, 0.4247], ["O", "8d", 0.0604, 0.1301, 0.8742], ["O", "8d", 0.0904, 0.0828, 0.1689], ["O", "8d", 0.1397, 0.4219, 0.9081], ["O", "8d", 0.1692, 0.3634, 0.2044], ["O", "8d", 0.2392, 0.3212, 0.4853]], "relaxed_in": "r²SCAN", "starting_structure": "a measured one from the Crystallography Open Database"}, "ground_state": {"method": "r²SCAN", "program": "our DFT code", "energy_above_hull_meV_per_atom": 0, "magnetic_order": "none"}, "notes_on_the_results": {"notes": ["The band edges are HSE06's, by our DFT code, 5.7 eV apart. Aligned by the mean electrostatic potential, HSE06's valence-band top lies 0.69 eV below r²SCAN's, and its conduction-band bottom 0.50 eV above r²SCAN's, whose gap is 4.56 eV with the supercell's settings. These values leave out spin–orbit coupling, which hardly changes the ground state's gap. Unless it is said below, a deep level stays put while those edges move, so its depth changes by that edge's shift.", "The defect's levels aren't settled, since at a charge of +1 and 0 the whole cell rearranged. Started from the same rearrangement, the perfect supercell gains nothing that matters in PBEsol, so the rearrangement is the defect's own, and reaches too far for this cell.", "The study goes on without counting those runs of the defect, so none of the numbers below is settled. That leaves no calculated state at a charge of 0, though one there may be stable. It may lie far lower, so any formation energy below may be far too high, and any charge beyond those that were calculated is a guess. As the Fermi level rises through the gap, the defect's charge goes from +3 to +2, then −1, then −3. (+3/+2) lies 0.29 eV above the valence-band top and 5.46 eV below the conduction-band bottom. (+2/−1) isn't settled: at a charge of +1, a state that holds its electron may be missing. The charge of +2 may not be stable at all, since the state at a charge of 0 may lie lower. The charge of −1 may not be stable at all, since the state at a charge of +1 may lie lower. (−1/−3) lies 2.66 eV above the valence-band top and 3.09 eV below the conduction-band bottom. It takes more than one electron at once, but there the charge −2 lies 0.03 eV higher with its hole self-trapped (and its self-interaction taken out), so near that a negative U isn't shown.", "At a charge of −3, its 6 nearest O (at first 2.07 to 2.12 Å away) move by 0.2 to 0.6 Å outwards. At a charge of −1, one O atom nearby moves 1.8 Å, and then has 1 O at 1.50 Å, while 2 other O atoms move 1.4 Å. At a charge of +2, with one unpaired electron and 93% of the atoms' spin on two O, one O atom nearby moves 2.9 Å towards the site, and then has 1 O at 1.47 Å, while 3 other O atoms move 1.7 to 2.6 Å, and 4 atoms have between them formed 2 O–O bonds of 1.35 to 1.47 Å. At a charge of +3, one O atom nearby moves 2.9 Å towards the site, and then has 1 O at 1.46 Å, while 3 other O atoms move 1.5 to 2.5 Å, and 5 atoms have between them formed 3 O–O bonds of 1.45 Å.", "Formation energy, not settled: 5.63 eV with the Fermi level in mid-gap (3.65 eV at the valence-band top and −2.99 eV at the conduction-band bottom), under the conditions of growth that favour the defect most, with a chemical potential, counted from the element at 0 K, of −8.23 eV for Sc, in equilibrium with O₂ gas at 1000 K and 1 bar and solid WO₃ from the Materials Project. Under the conditions that favour it least, it costs 2.48 eV more. Where the energy is below zero, the defect would form until it had moved the Fermi level.", "At a charge of −2 the defect can capture an electron from the conduction-band bottom, which frees 3.12 eV. Its luminescence isn't settled, since its levels aren't, so these numbers are only for information. The atoms then move, by 5.2 amu^½ Å in mass-weighted distance, and give 1.23 eV to phonons, so the emission peaks at 1.89 eV. Of that relaxation, 0.37 eV is the correction for the cell's size, mostly for the ions' polarisation beyond it. The motion and its forces are only those within the cell. By the forces that set off that motion, the phonons' mean energy is 80 meV, and so the Huang–Rhys factor is 15. That makes the band 0.74 eV wide at half its height in the cold, and 0.77 eV at 300 K. The two states' parabolas cross 0.73 eV up, which is the classical barrier to capture without light. Any error in HSE06's gap passes into these energies. This capture is at the level (−2/−3), 2.62 eV above the valence-band top and 3.12 eV below the conduction-band bottom. That isn't among the levels above, since the state at a charge of −2 misses being stable by 0.03 eV where it comes nearest. In that state the hole traps itself. 65% of its orbital is on one O, with 23% on another O nearby. The first O's bond to W, of 1.72 Å, lengthens by 0.11 Å.", "At a charge of +3, +1, 0 and −1 at least one starting structure didn't settle, or rearranged the whole cell, and is left out. At a charge of −1 or above, the vacancy's holes can bond the anions around it in many ways. So further starting structures brought those anions together, or moved one towards the empty site. The most promising new structures, if any, were also relaxed in r²SCAN, and count where it finds them clearly lower. A still lower one isn't ruled out. That near the valence-band top, and at so high a charge, (+3/+2) may not lie in the gap at all, given the error of the correction for the cell's size.", "These further numbers aren't settled. States at a charge of +1 and 0 aren't counted, since the whole cell rearranged. If they are counted, then by r²SCAN's own states, at +3, +2, +1, 0, −1, −2 and −3, without the trapped one, (+2/+1) lies 0.67 eV above the valence-band top, (+1/0) lies 2.01 eV above the valence-band top and (0/−1) lies 2.32 eV above the valence-band top."]}, "run_times": {"this_property": ["Our DFT code, r²SCAN single point (68 atoms, 8 k-points): 11 s on 16 vCPUs (AMD EPYC).", "Our DFT code, HSE06 single point with band energies (68 atoms, 4 k-points, bands at 3 k-points): 7.9 min on 32 vCPUs (Intel Xeon).", "Our DFT code, r²SCAN single point with band energies (68 atoms, 3×3×3 k-mesh, bands at 4 k-points): 22 s on 16 vCPUs (AMD EPYC).", "Our DFT code, r²SCAN DFPT Γ-point phonons, permittivity and Born charges with their ground state (68 atoms, 8 k-points, further k-points of its own for the field's response): 5.4 min on 16 vCPUs (AMD EPYC).", "pydefect, finite-size charge corrections, 89 runs: 2 to 7 s each on 4 vCPUs, summing to 3.9 min.", "Its runs, timed or not, include those on the perfect crystal, and any on an element, but not those behind its hull of competing phases."]}}